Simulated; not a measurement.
{"formula": "Zr2PtGa8", "space_group": "P4/mmm", "property": "orbital make-up of the electronic states", "method": {"name": "r²SCAN, with Löwdin's projections of the states", "program": "our DFT code", "known_error": "In our tests on 61 crystals, our DFT code and VASP agreed within 0.05 eV on a centre and 1 point on a share nine times in ten, but another choice of orbitals often changes a share by 10 to 60% of itself, and typically moves a centre by 0.1 eV, or by 0.3 for an early metal's d and 0.7 for a metal's p."}, "notes": ["Our DFT code projects the states on free atoms' orbitals, made orthogonal by Löwdin's method, and our own script averages over energy, so counts and shares are approximate.", "A shell's centre is the mean energy of the middle 80% of its filled states, over all its element's atoms, and its marks are the means around their 10% and 90% points. Its count includes its share of the bonds, so a formally empty shell has one too.", "Energies are from the Fermi level, and states are counted down to −12 eV, or −17 for Zr 4d, Ga 4s and Ga 4p. A shell may have gaps between its marks, so its centre is a mean and needn't be a level. Weight in a distant band can pull a mark far out, and the centre too.", "Densities of states are of both spins, and are converged to about 5%, except beside narrow peaks and in dips. Those at the Fermi level are averaged over about 0.1 eV, so beside a steep edge they take in its tail.", "The rest of the states lies in shells that aren't named, such as most elements' outer s, or in no orbital, as between the atoms. Most metals' empty p shells aren't projected on, so their neighbours' counts and shares take in part of that weight.", "These states are calculated without spin–orbit coupling, which would split Pt 5d."], "structure": {"cell": {"a": 4.209, "c": 10.706}, "sites": [["Zr", "2g", 0, 0, 0.3176], ["Pt", "1a", 0, 0, 0], ["Ga", "2e", 0, 0.5, 0.5], ["Ga", "2h", 0.5, 0.5, 0.3107], ["Ga", "4i", 0, 0.5, 0.133]], "relaxed_in": "r²SCAN", "starting_structure": "a calculated one from the Alexandria database"}, "values": {"filled_shells": {"Zr 4d": {"electrons_per_atom": 3.3, "centre_eV": -2.99, "lower_mark_eV": -7.0, "upper_mark_eV": -0.6}, "Pt 5d": {"electrons_per_atom": 8.9, "centre_eV": -4.97, "lower_mark_eV": -6.9, "upper_mark_eV": -2.8}, "Ga 4s": {"electrons_per_atom": 1.1, "centre_eV": -7.05, "lower_mark_eV": -10.4, "upper_mark_eV": -2.3}, "Ga 4p": {"electrons_per_atom": 2.0, "centre_eV": -4.32, "lower_mark_eV": -9.0, "upper_mark_eV": -1.1}}, "states_at_the_fermi_level_per_eV_per_atom": 0.3, "mean_states_per_eV_per_atom_in_ranges_from_the_fermi_level": {"−1.5 to 0 eV": 0.29, "−0.3 to 0 eV": 0.29, "0 to 0.3 eV": 0.35, "0 to 1.5 eV": 0.51}, "shares_at_the_fermi_level_percent": {"Ga 4p": 43, "Zr 4d": 32, "Ga 4s": 16, "Pt 5d": 4, "the rest": 5}, "states_at_the_fermi_level_per_eV_per_atom_of_its_element": {"Zr 4d": 0.53, "Pt 5d": 0.13, "Ga 4s": 0.067, "Ga 4p": 0.18}}, "ground_state": {"method": "r²SCAN", "program": "our DFT code", "energy_above_hull_meV_per_atom": 59, "magnetic_order": "none"}, "notes_on_the_results": {"notes": ["Within 1.5 eV of the Fermi level the density of states, per eV and atom and averaged over about 0.1 eV, is highest (0.74) at +1.40 eV. Within 1.5 eV of the Fermi level it is lowest (0.24) at −1.25 eV."]}, "run_times": {"this_property": ["Our DFT code, r²SCAN single point with density of states (11 atoms, 324 k-points, 1,536-point k-mesh for the density of states): 22 s on 16 vCPUs (AMD EPYC)."]}}